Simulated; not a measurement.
{"formula": "K6PuO6", "space_group": "R-3", "property": "band gap", "method": {"name": "HSE06, without phonons or spin–orbit coupling", "program": "dft", "known_error": "We have no test on such magnets, and in our tests on four magnetic dioxides of actinides HSE06 missed the measured gap by 0.3 eV on average."}, "notes": ["The least direct gap is taken within one spin.", "Spin–orbit coupling, which is left out, splits a partly filled f shell, and may change this gap markedly.", "Coordinates of k are in the reciprocal axes of the conventional cell.", "The remaining notes are on the crystal's structure and ground state.", "A partly filled 5f shell has several states in r²SCAN, and a calculation can end in one that is up to 0.1 eV per atom above the lowest, with another gap and another ranking of the magnetic orders.", "r²SCAN puts the filled 5f levels of plutonium too high and the empty ones too low, so the real gap may be much wider than r²SCAN's, as it was by 1.5 to 2 eV in our tests of three dioxides.", "r²SCAN can choose the wrong magnetic order, or give one to a crystal that really has none."], "caution": "The crystal's structure or ground state is in some doubt; see the notes after the results.", "structure": {"cell": {"a": 10.155, "c": 8.17}, "sites": [["K", "18f", 0.0478, 0.2602, 0.6627], ["Pu", "3a", 0, 0, 0], ["O", "18f", 0.0366, 0.1835, 0.1499]], "relaxed_in": "r²SCAN", "starting_structure": "a guess, made by putting other elements into another crystal's structure, and relaxing or resizing it with learned potentials"}, "values": {"band_gap_eV": 2.71, "gap_type": "indirect", "valence_top_at": "zone-boundary point k = (0, 1, 0.5)", "conduction_bottom_at": "Γ", "least_direct_gap_eV": 2.77, "least_direct_gap_at": "zone-boundary point k = (0.5, 0.5, 0)", "band_gap_with_spin_orbit_eV": null}, "ground_state": {"method": "r²SCAN", "program": "dft", "energy_above_hull_meV_per_atom": 0, "band_gap_eV": 0.94, "band_gap_with_spin_orbit_eV": 1.32, "magnetic_order": "ferromagnetic", "kind_of_order_is_decided_in_this_method": false}, "notes_on_the_results": {"notes": ["Both edges belong to the majority spin.", "HSE06 with spin–orbit coupling isn't set up here for magnets. The change that the coupling makes in r²SCAN would leave a gap of 3.09 eV, but what it does to this partly filled shell there needn't hold in HSE06.", "The remaining notes are on the crystal's structure and ground state.", "The ground state's moments on plutonium are the spins alone, without the orbital moments that spin–orbit coupling brings. The real moments on plutonium, and their order, may be quite different, or they may vanish.", "The magnetic order is undecided, since the lowest states are too close to rank with confidence.", "In a run with spin–orbit coupling, the spin density nearly cancels within each atom and over the cell, but it doesn't vanish. The magnetic orders were compared without the coupling, which can change which is lowest.", "A run with spin–orbit coupling can settle in several states, so it was started both afresh and from the saved density of a run without the coupling. A further start, from very small moments on Pu, ended 65 meV per Pu atom below the lower of those, which had a gap of 0.66 eV. So that further start gives the values with the coupling. In the state that is given, Pu's spin density nearly cancels within the atom, so its moment may exist only without the coupling. These starts can't rule out a still lower state. Each run that read the density was on the DFT code, and its time includes a repeat of the run that saved it."]}, "run_times": {"this_property": ["HSE06 single point with band energies, 2 runs (13 atoms, 28 k-points, bands at 3 k-points, spin-polarised): 1.8 to 5.3 min each on 16 vCPUs.", "PBEsol+U single point, 2 runs (13 atoms, 3×3×3 k-mesh, spin-polarised): 12 to 18 s each on 4 vCPUs (Intel Xeon).", "PBEsol+U search for the lowest filling of the orbitals (13 atoms, 3×3×3 k-mesh, spin-polarised, light settings): 4.7 min on 4 vCPUs (Intel Xeon).", "Together these used 2.2 vCPU-hours."]}}